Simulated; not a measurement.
{"formula": "PbZrO4", "space_group": "I4_1/a", "property": "electric field gradients and quadrupole couplings", "method": {"name": "r²SCAN", "program": "dft", "known_error": "In our tests on 74 crystals, 83 quadrupole couplings of various elements lay typically 10% from the measured ones, and within 25% four times in five, though small ones can be far off."}, "notes": ["The gradients are for atoms at rest. Vzz is the tensor's principal value of largest size. A coupling is the size of eQVzz/h, for the isotope's tabulated quadrupole moment Q (Stone, IAEA, INDC(NDS)-0833, 2021).", "Spin–orbit coupling is left out, which can move the gradients at and beside Pb. In our tests it moved some heavy elements' by next to nothing, and Bi's in Bi₂Se₃ by over half.", "We haven't compared a gradient at Pb with measurement, so the known error doesn't cover it.", "The remaining notes are on the crystal's structure and ground state.", "The gap in r²SCAN is typically 20 to 30% too narrow, by our tests."], "structure": {"origin_choice": 2, "cell": {"a": 5.209, "c": 10.763}, "sites": [["Pb", "4a", 0, 0.25, 0.125], ["Zr", "4b", 0, 0.25, 0.625], ["O", "16f", 0.2166, 0.0267, 0.7816]], "relaxed_in": "r²SCAN", "starting_structure": "a calculated one from the Open Quantum Materials Database"}, "values": {"sites": {"Pb": {"Vzz_1e21_V_per_m2": 22.9, "asymmetry": 0.0}, "Zr": {"Vzz_1e21_V_per_m2": 3.25, "asymmetry": 0.0, "isotope": "91Zr", "quadrupole_coupling_size_MHz": 13.8, "highest_NQR_line_MHz": 4.15}, "O": {"Vzz_1e21_V_per_m2": 7.87, "asymmetry": 0.22, "Vzz_axis": "towards a neighbouring Pb", "isotope": "17O", "quadrupole_coupling_size_MHz": 4.87, "highest_NQR_line_MHz": 1.45}}}, "ground_state": {"method": "r²SCAN", "program": "dft", "energy_above_hull_meV_per_atom": 47, "magnetic_order": "none"}, "notes_on_the_results": {"notes": ["By Löwdin's projections, O's p orbital along the axis of Vzz holds 1.52 electrons, and the two across it 1.73 each on average. These counts move charge from anions to cations, so they compare only between sites with like neighbours, and to about 0.03 electron. In our tests such counts followed large changes of a gradient, but not always those of about 10%."]}, "run_times": {"this_property": ["r²SCAN single point with electric field gradients (12 atoms, 245 k-points): 7 s on 4 vCPUs (AMD EPYC).", "r²SCAN single point (12 atoms, 245 k-points): 8 s on 4 vCPUs (AMD EPYC).", "Together these used 60 vCPU-seconds."]}}